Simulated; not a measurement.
{"formula": "Mn2Ni5Ge", "space_group": "Pbam", "property": "magnetocrystalline anisotropy and orbital moments", "method": {"name": "r²SCAN with spin–orbit coupling, in the projected form, by second variation, summed by tetrahedra, without the spins' canting", "program": "dft", "known_error": "On 20 ferromagnetic metals in our tests, given their measured structures and orders, it had the measured easy direction for 16 and the anisotropy constant within a factor of two for 10, but another order can reverse its sign. r²SCAN has no unique form for spins that can tilt. On 60 random magnets with small cells, in the DFT code but with smearing, older PAW data and coarser k-meshes, the spin–orbit part in its multicollinear form, which we trust less, differed from the projected form's by a median of 21%, and had the other sign for 6."}, "notes": ["The anisotropy field is 2K/M, the magnetic hardness is √(K/μ₀M²), and the bound on the energy product is for a coercivity as large as that field.", "The anisotropy is for 0 K, and includes the dipolar energy. We haven't tested the orbital moments against measurements.", "An element's sites are numbered as they come in the structure.", "The remaining notes are on the crystal's structure and ground state.", "r²SCAN can give a metal moments that are too large, or that the real one lacks, and can choose the wrong order."], "structure": {"cell": {"a": 5.03, "b": 9.98, "c": 3.705}, "sites": [["Mn", "4g", 0.2057, 0.1354, 0], ["Ni", "2b", 0, 0, 0.5], ["Ni", "4g", 0.2148, 0.3833, 0], ["Ni", "4h", 0.0441, 0.7487, 0.5], ["Ge", "2d", 0, 0.5, 0.5]], "relaxed_in": "r²SCAN", "starting_structure": "a calculated one from the Alexandria database"}, "values": {"anisotropy_constant_MJ_per_m3": 0.21, "anisotropy_energy_meV_per_magnetic_atom": 0.017, "easy_axis": "c", "hard_axis": "b", "direction_is_clear_of_the_k_point_error": true, "anisotropy_field_T": 0.41, "magnetic_hardness_parameter": 0.4, "bound_on_the_energy_product_kJ_per_m3": 287, "spin_magnetisation_T": 1.29, "orbital_moments_μB": {"spins along c": {"Mn": 0.015, "Ni1": 0.032, "Ni2": 0.024, "Ni3": 0.039}, "spins along a": {"Mn": 0.016, "Ni1": 0.033, "Ni2": 0.028, "Ni3": 0.034}}}, "ground_state": {"method": "r²SCAN", "program": "dft", "energy_above_hull_meV_per_atom": 0, "magnetic_order": "ferromagnetic"}, "notes_on_the_results": {"notes": ["Spin–orbit coupling is added to the collinear state by second variation. In r²SCAN the spin moments within atomic spheres are Mn 3.63, Ni1 0.62, Ni2 0.59, Ni3 0.71, Ge −0.05 μB. The magnetic atoms are taken to be those of Mn, Ni1, Ni2 and Ni3.", "The easiest direction is c. Spins along a cost 0.0173 meV per magnetic atom more, and along b, the hardest, 0.0327. The barrier between the first two is K = 0.209 MJ/m³, to within about 0.025 from the k-points and how they are summed.", "In meV per magnetic atom, the energy along a less that along c is made of +0.0185 from spin–orbit coupling in second variation with smearing, −0.0002 from removing the smearing and −0.0010 from the dipolar fields between the atoms (without a sample's shape). Half the change in each element's spin–orbit energy is Mn +0.0071, Ni +0.0147, Ge −0.0030. That splits what two elements cause together equally between them, and would add up to the first part if second order were exact.", "Orbital moments are means over a site's atoms, projected on orthogonalised (Löwdin) atomic orbitals, in second variation, and positive where parallel to the atom's spin.", "The dipolar part is summed over the spin density of the run without spin–orbit coupling. It leaves out each atom's field on itself, taking an atom to be all the points that lie nearest to it.", "In its projected form, r²SCAN sees the spin density only along the direction that is being tested, so a tilt of the spins away from that direction has no exchange field. Symmetry lets the spins cant when they lie along some of these directions. The projected form leaves out the energy of that canting, which can exceed the whole anisotropy, and reverse its sign.", "The finest k-mesh has 1,728 points. The directions' energies are summed on it by tetrahedra, which have no smearing but converge more slowly with the k-mesh. The density, the spin and orbital moments and the elements' shares have a Gaussian smearing of 0.1 eV. The PAW data and the cutoff, of 528 eV, are the defaults of the DFT code."]}, "run_times": {"this_property": ["r²SCAN single point (16 atoms, 216 k-points, spin-polarised): 33 s on 8 vCPUs (Intel Xeon).", "NumPy and SciPy, dipolar sum over the spin density: 6 s on 8 vCPUs (Intel Xeon).", "r²SCAN single point with force-theorem magnetic anisotropy, continued from the converged state (16 atoms, 216 k-points, 1,728-point k-mesh for the non-self-consistent bands, spin-polarised): 6.5 min on 8 vCPUs (Intel Xeon).", "Together these used 57 vCPU-minutes."]}}